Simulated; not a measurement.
{"formula": "Ba4NiRe2O12", "space_group": "R-3m", "property": "orbital make-up of the electronic states", "method": {"name": "r²SCAN+U (U = 2.4 eV on Ni), with Löwdin's projections of the states", "program": "our DFT code", "known_error": "In our tests on eleven compounds of Cr to Ni, VASP's U, which acts on other orbitals than our DFT code's, gave the d states 1 to 9 points more of the valence edge, in one made the lowest empty state another band's, and moved the d states' centre up by up to 0.4 eV and the anion's p down by up to 0.6 in the five where those were compared, while another choice of orbitals often changes a share by 10 to 60% of itself."}, "notes": ["Our DFT code projects the states on free atoms' orbitals, made orthogonal by Löwdin's method, and our own script averages over energy, so counts and shares are approximate.", "A shell's centre is the mean energy of the middle 80% of its filled states, over all its element's atoms, and its marks are the means around their 10% and 90% points. Its count includes its share of the bonds, so a formally empty shell has one too.", "What a shell has below the lowest energy that is counted, as in the 2s bands of N, O and F, is left out, so its count can be short.", "Energies are from the valence-band top, and states are counted down to −12 eV, or −17 for Ba 5p. A shell may have gaps between its marks, so its centre is a mean and needn't be a level. Weight in a distant band can pull a mark far out, and the centre too.", "The U lowers the filled states of the shell that it acts on and raises the empty ones, so these figures depend on its size.", "The shares of the highest filled and the lowest empty state are means over any states that are degenerate with them. Those within 0.3 eV can differ, since a flatter band nearby can outweigh that state.", "The rest of the states lies in shells that aren't named, such as most elements' outer s, or in no orbital, as between the atoms. Most metals' empty p shells aren't projected on, so their neighbours' counts and shares take in part of that weight.", "The empty d shell of Ba is projected on for the shares, and not for the counts.", "The d shell of Ba is wide enough to take in part of the neighbours' states, so its weight in the filled states can be too high.", "These states are calculated without spin–orbit coupling, which would split Ba 5p and Re 5d.", "The remaining notes are on the crystal's structure and ground state.", "In our tests on oxides of divalent Mn or Ni, the gap in r²SCAN with a U was mostly too narrow, by up to 1.8 eV.", "r²SCAN+U can choose the wrong magnetic order, or give one to a crystal that really has none."], "caution": "The crystal's structure or ground state is in some doubt; see the notes after the results.", "values": {"filled_shells": {"Ba 5p": {"electrons_per_atom": 5.9, "centre_eV": -10.32, "lower_mark_eV": -10.9, "upper_mark_eV": -8.7}, "Ni 3d": {"electrons_per_atom": 8.2, "centre_eV": -2.56, "lower_mark_eV": -4.8, "upper_mark_eV": -0.5}, "Re 5d": {"electrons_per_atom": 3.8, "centre_eV": -4.74, "lower_mark_eV": -5.6, "upper_mark_eV": -3.9}, "O 2p": {"electrons_per_atom": 5.0, "centre_eV": -2.12, "lower_mark_eV": -5.1, "upper_mark_eV": -0.3}}, "shares_within_0.3_eV_of_the_valence_band_top_percent": {"O 2p": 87, "Ni 3d": 9, "Ba 5d": 2, "the rest": 2}, "shares_within_0.3_eV_of_the_conduction_band_bottom_percent": {"Re 5d": 54, "O 2p": 33, "Ba 5d": 8, "Ni 3d": 1, "the rest": 4}, "shares_of_the_highest_filled_state_percent": {"O 2p": 91, "Ni 3d": 6, "the rest": 2}, "shares_of_the_lowest_empty_state_percent": {"Re 5d": 56, "O 2p": 29, "Ba 5d": 10, "Ni 3d": 1, "the rest": 5}, "other_spins_edge_below_the_valence_band_top_eV": 0.02, "other_spins_edge_above_the_conduction_band_bottom_eV": 0.02, "top_and_bottom_have_opposite_spins": false}, "structure": {"cell": {"a": 5.701, "c": 27.75}, "sites": [["Ba", "6c", 0, 0, 0.1305], ["Ba", "6c", 0, 0, 0.292], ["Ni", "3a", 0, 0, 0], ["Re", "6c", 0, 0, 0.4189], ["O", "18h", 0.1562, 0.8438, 0.454], ["O", "18h", 0.1577, 0.8423, 0.6231]], "relaxed_in": "r²SCAN+U (U = 2.4 eV on Ni)", "starting_structure": "a calculated one from the Open Quantum Materials Database"}, "ground_state": {"method": "r²SCAN+U", "program": "our DFT code", "energy_above_hull_meV_per_atom": 0, "magnetic_order": "ferromagnetic", "kind_of_order_is_decided_in_this_method": false}, "notes_on_the_results": {"notes": ["The highest energy at which Ba 5p holds most of the states is −9.74 eV, and the next band begins 3.85 eV above that.", "The remaining notes are on the crystal's structure and ground state.", "The magnetic order is undecided, since the lowest states are too close to rank with confidence."]}, "run_times": {"this_property": ["Our DFT code, r²SCAN+U single point with density of states, 2 runs (19 atoms, 5×5×5 k-mesh, 12×12×12 k-mesh for the density of states, spin-polarised): 96 s to 2.1 min each on 16 vCPUs (Intel Xeon).", "Of these, the runs added for the analysis of the shells (methods run: r²SCAN+U) used 26 vCPU-minutes.", "Of these, the runs added for the analysis of the band edges (methods run: r²SCAN+U) used 33 vCPU-minutes.", "A calculation may also rest on runs that weren't added for it."]}}